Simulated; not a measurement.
{"formula": "Pu2OBr3", "space_group": "C2/m", "property": "altermagnetism and spin splitting", "method": {"name": "r²SCAN+rVV10", "program": "dft", "known_error": "Its classing of a given order agreed with a second analysis for all 137 antiferromagnets in our tests, so it is as sure as the calculated order and structure."}, "notes": ["The values leave out spin–orbit coupling.", "The remaining notes are on the crystal's structure and ground state.", "A partly filled 5f shell has several states in r²SCAN, and a calculation can end in one that is up to 0.1 eV per atom above the lowest, with another gap and another ranking of the magnetic orders.", "The moments on plutonium are the spins alone, without the orbital moment, which opposes the spin and is usually as large or larger. The real moments on plutonium, and their order, may be quite different, or they may vanish. With five 5f electrons plutonium's real moment is about 1 μB at most, and with six it is zero, so a larger spin here doesn't mean a larger real moment.", "r²SCAN puts the filled 5f levels of plutonium too high and the empty ones too low, so the real gap may be much wider than r²SCAN's, as it was by 1.5 to 2 eV in our tests of three dioxides.", "r²SCAN+rVV10 can choose the wrong magnetic order, or give one to a crystal that really has none."], "caution": "The crystal's structure or ground state is in some doubt; see the notes after the results.", "structure": {"cell": {"a": 16.485, "b": 3.998, "c": 10.832, "beta": 118.77}, "sites": [["Pu", "4i", 0.0858, 0, 0.444], ["Pu", "4i", 0.3687, 0, 0.2144], ["O", "4i", 0.0744, 0, 0.6506], ["Br", "4i", 0.1598, 0, 0.0113], ["Br", "4i", 0.2674, 0, 0.3796], ["Br", "4i", 0.4494, 0, 0.7813]], "relaxed_in": "r²SCAN+rVV10", "starting_structure": "a calculated one from the Alexandria database"}, "values": {"is_altermagnet": false, "largest_spin_moment_within_a_sphere_μB": 4.62}, "ground_state": {"method": "r²SCAN+rVV10", "program": "dft", "energy_above_hull_meV_per_atom": 11, "magnetic_order": "antiferromagnetic"}, "notes_on_the_results": {"notes": ["In the calculated order, spins are opposed in all of the Pu1–Pu1 pairs at 3.57 Å and in none of the Pu1–Pu2 pairs at 3.80 Å. An element's sites are numbered as they come in the structure. The real crystal's pattern can be another.", "It isn't an altermagnet, since an inversion takes one spin's atoms to the other's, which makes the two spins' bands the same at every k-point. None of the orders that were searched is one.", "The remaining notes are on the crystal's structure and ground state.", "The crystal's strongest bonds, judged by their lengths, formed layers before its relaxation, and now form a three-dimensional network."]}}